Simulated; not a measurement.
{"formula": "Ag2MgSiSe3S", "space_group": "Cm", "property": "Seebeck coefficient against doping and temperature", "of": {"carriers": "electrons"}, "method": {"name": "Boltzmann equation at a constant relaxation time, on HSE06's bands with spin–orbit coupling, as our own script fitted them to its levels and r²SCAN's", "program": "The DFT code and BoltzTraP2 26.3.1", "known_error": "In our only tests with gaps over 1 eV in r²SCAN, on three oxides and TiCoSb, whose gaps reach 2.2 eV, it fell short of all 14 measured coefficients, typically by a third."}, "notes": ["BoltzTraP2 interpolated the bands from 342 k-points that symmetry leaves distinct, and misses further points near the edges by about 2 meV.", "Each mass is that of one parabolic band with as many electrons and the same conductivity or Seebeck coefficient.", "The values without an axis are for grains of all orientations side by side. In so low a symmetry the axes are the conductivity's principal ones, which are found anew at each doping and temperature.", "While one sign of carrier conducts, the coefficient depends on how the relaxation time changes with energy, and not on its length. The second set of values has scattering in proportion to the density of states, which in doped crystals missed measurements by more, nearly always falling short, and sometimes had the wrong sign.", "The highest power factor is sought among the dopings of 10¹⁷ to 10²¹ per cm³ that give the coefficient the carriers' own sign, and leave the Fermi level within 0.5 eV of the gap.", "Doping only moves the Fermi level in the static crystal's bands, which is crude at 10²¹ per cm³. Phonon drag and polarons are left out, and whether the crystal can be so doped or so heated isn't calculated.", "The remaining notes are on the crystal's structure and ground state.", "r²SCAN puts Cu's and Ag's filled d levels too high, so such a compound's gap is typically 0.6 to 1.1 eV too narrow, and can close."], "caution": "Some of these results are doubtful; see the notes after them.", "structure": {"cell": {"a": 7.998, "b": 8.095, "c": 7.183, "beta": 123.52}, "sites": [["Ag", "4b", 0, 0.2327, 0], ["Mg", "2a", 0.4898, 0, 0.482], ["Si", "2a", 1.0006, 0, 0.4858], ["Se", "2a", 0.6573, 0, 0.2548], ["Se", "4b", 0.1082, 0.2273, 0.7121], ["S", "2a", 0.1167, 0, 0.2787]], "relaxed_in": "r²SCAN", "starting_structure": "a calculated one from the Open Quantum Materials Database"}, "values": {"net_doping_per_cm3": [1e+18, 1e+19, 1e+20, 1e+21], "seebeck_coefficient_microvolt_per_K": {"300 K": [-285, -115, -30, null], "600 K": [-376, -190, -60, null], "900 K": [-432, -240, -90, null]}, "seebeck_coefficient_with_scattering_by_density_of_states_microvolt_per_K": {"300 K": [-235, -78, -12, null], "600 K": [-322, -140, -25, null], "900 K": [-374, -184, -41, null]}, "seebeck_coefficient_by_axis_microvolt_per_K": {"best conducting": {"300 K": [-285, -115, -30, null], "600 K": [-376, -189, -60, null], "900 K": [-432, -240, -89, null]}, "second": {"300 K": [-284, -115, -30, null], "600 K": [-375, -189, -60, null], "900 K": [-431, -239, -89, null]}, "third": {"300 K": [-286, -116, -31, null], "600 K": [-378, -191, -62, null], "900 K": [-434, -242, -91, null]}}, "conductivity_over_relaxation_time_1e18_per_ohm_m_s": {"300 K": [0.14, 1.3, 11, null], "600 K": [0.13, 1.3, 10, null], "900 K": [0.12, 1.2, 10, null]}, "conductivity_over_relaxation_time_by_axis_1e18_per_ohm_m_s": {"best conducting": {"300 K": [0.15, 1.4, 11, null], "600 K": [0.14, 1.3, 11, null], "900 K": [0.13, 1.2, 10, null]}, "second": {"300 K": [0.14, 1.3, 11, null], "600 K": [0.13, 1.3, 10, null], "900 K": [0.12, 1.2, 9.9, null]}, "third": {"300 K": [0.13, 1.2, 10, null], "600 K": [0.12, 1.2, 9.8, null], "900 K": [0.11, 1.1, 9.5, null]}}, "fermi_level_above_the_conduction_band_bottom_eV": {"300 K": [-0.02, 0.08, 0.34, null], "600 K": [-0.09, 0.05, 0.33, null], "900 K": [-0.2, 0.0, 0.32, null]}, "conductivity_mass_in_electron_masses": {"300 K": [0.2, 0.21, 0.27, null], "600 K": [0.22, 0.22, 0.27, null], "900 K": [0.23, 0.24, 0.28, null]}, "seebeck_mass_in_electron_masses": {"300 K": [0.19, 0.2, 0.22, null], "600 K": [0.2, 0.2, 0.22, null], "900 K": [0.21, 0.21, 0.23, null]}, "highest_power_factor_over_relaxation_time_1e10_W_per_m_K2_s": {"300 K": 1.8, "600 K": 4.9, "900 K": 8.7}, "doping_at_that_power_factor_per_cm3": {"300 K": 8e+18, "600 K": 2e+19, "900 K": 4e+19}, "seebeck_coefficient_at_that_power_factor_microvolt_per_K": {"300 K": -132, "600 K": -134, "900 K": -138}, "gap_of_these_bands_eV": 1.9}, "ground_state": {"method": "r²SCAN", "program": "dft", "energy_above_hull_meV_per_atom": 54, "magnetic_order": "none"}, "notes_on_the_results": {"notes": ["The bands are r²SCAN's, corrected by a fit to HSE06's own levels at 40 k-points. Near the edges the fit misses a point that is left out of it by about 3 meV, on average.", "The bands have a gap of 1.90 eV, against a gap of 1.35 eV in r²SCAN with spin–orbit coupling.", "Within 0.3 eV of their bottom, the conduction bands have minima at Γ (one valley).", "A null Seebeck coefficient at one doping is where the Fermi level would lie over 0.5 eV beyond the gap, which wasn't calculated."]}, "run_times": {"this_property": ["r²SCAN+SOC single point with band energies, 8 runs (8 atoms, 60 k-points): from 13 s (bands at 5 k-points) to 34 s (bands at 111 k-points) on 16 vCPUs (AMD EPYC), summing to 2.9 min.", "Gaussian-process model of a hybrid's correction to the bands, 3 runs: 2 s each on 4 vCPUs (AMD EPYC), summing to 6 s.", "HSE06+SOC single point with band energies, 2 runs (8 atoms, 3×3×3 k-mesh, light settings): 98 s (bands at 12 k-points) and 2.3 min (bands at 18 k-points) on 16 vCPUs (AMD EPYC).", "BoltzTraP2, band interpolation and Boltzmann transport (8 atoms, 8 bands, 342 irreducible k-points): 20 s on 4 vCPUs (AMD EPYC).", "BoltzTraP2, band interpolation and search for valleys (8 atoms, 8 bands, 342 irreducible k-points): 16 s on 4 vCPUs (AMD EPYC).", "Together these used 1.9 vCPU-hours."]}}